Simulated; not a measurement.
{"title": "The binding of Co–O pairs in CuAl₂", "host": {"structure": "the θ phase", "space_group": "I4/mcm (140)", "sites_in_the_supercell": 96, "its_shortest_side_Å": 12.0}, "method": "Plane-wave PAW DFT in VASP 6.6.1, at 0 K and with no zero-point energy, in one periodic supercell of the ideal crystal. The learned potential PET-MAD proposed starts, and r²SCAN relaxed them. PBEsol and RPBE are single points on those structures, scaled to each one's own volume, and might themselves prefer others. All three share r²SCAN's corrections for a denser k-mesh and for elastic images. Relaxations were at a fixed lattice, at 420 eV on a 2×2×2 shifted mesh. The pairs' began shaken, and any symmetry that they nearly ended with was then made exact. The guests' values are from final single points at 500 eV, on a 4×4×4 shifted mesh, with Gaussian smearing of 0.2 eV extrapolated to none. The denser mesh is 6×6×6 shifted, with r²SCAN's density held, so VASP warns of its stress and forces, which aren't used. The ratios of the host's axes are r²SCAN's in our DFT code, another code. The potential relaxed 33 placings of the pair, and r²SCAN 3 of those: the nearest few, and the potential's lowest. So a lower form, or a bound one further apart, can have been missed. Sites are compared without the correction for images, in the limit where the host is rich in Al, and another composition can favour another site. Alone, Co was relaxed with spin. No lone moment over 0.15 μB lasted, so the pairs were first relaxed without spin, and their final points started with moments of one sign. A run with spin began with a few cycles of PBEsol+U, which aren't meant to converge, so that its moments started full. No value has a U.", "definitions": "A binding energy is the total energy of the two lone guests' cells, less that of the pair's cell and the perfect one, so it's positive where they attract. It's corrected for each cell's elastic energy with its periodic images, by point dipoles in an anisotropic continuum, from r²SCAN's stresses and stiffness in all three methods. Each guest is on the site that r²SCAN found lowest for it alone, of those listed as tried, and may shift in a pair. Only the lowest place of each sort is given, and another, such as a second kind of void, can lie within 0.03 eV. The host lacks only the atoms that the guests replace. No further vacancy, antisite or third guest takes part, and nothing precipitates, though any of those may lie far lower. Spins are collinear, with no spin–orbit coupling. A relaxation volume is that by which the free crystal would swell, and a moment is that in the atom's own sphere. A guest's neighbours are the host's atoms up to 0.35 Å beyond its nearest. A lone guest's offset of under 0.1 Å from its site may only be left from a shaken start.", "lab_check": "Pairs in compounds haven't been checked against measurements.", "known_errors": "The cell's size is probably the largest error. Going from 108 to 256 atoms moved r²SCAN's binding energy of the closest pair by 0.004 eV (2%) for Al–Al in Cu and 0.005 (10%) for Cu–Cu in Al, but by 0.08 (48%) for Ti–O in Al, whose greatest fell by 0.06 (60%). So one of under about 0.1 eV may be the cell's, even where the methods agree. Relaxing at the coarser settings can leave 0.02 eV, which is 20% of a weak binding of 0.1 eV. In five cases, denser meshes moved r²SCAN's by up to 0.024 eV (at most 14% of a case's largest), and the other two methods', with the shared correction, by up to 0.04 (at most 42%). In two, a higher cutoff with harder datasets moved them by up to 0.008 eV (5%). Those tests moved a lone guest's relaxation volume by up to 1.3 Å³ (20%). A harder search with the same potential, from another seed, found no lower pair in 6 of 6 cases. All these tests were in Al or Cu, but for one of the self-consistent mesh in Mo. Halving the smearing moves a binding energy by 0.005 eV on average (5% of a weak one), and by up to 0.025. No second code has repeated these values.", "host's_volume_per_atom_Å³": {"r²SCAN": 14.35, "PBEsol": 14.46, "RPBE": 15.27}, "lone_guests_in_r²SCAN": {"Co": {"site": "in place of Cu", "other_sites_tried_eV_above_it": {"in place of Al": 1.8}, "neighbours_Å": "2 Cu at 2.43, 8 Al at 2.47", "off_its_site_Å": 0.0, "Bader_charge": -3.19, "moment_μB": 0.0, "relaxation_volume_Å³": -3.3, "principal_elastic_dipoles_eV": [-2.7, -2.2, -2.2]}, "O": {"site": "between the sites", "other_sites_tried_eV_above_it": {"off-centre in a vacancy of Al": 1.06, "between the sites, 2.9 Å from a vacancy of Cu": 0.55}, "neighbours_Å": "4 Al at 1.92", "Bader_charge": -1.82, "relaxation_volume_Å³": 5.4, "principal_elastic_dipoles_eV": [0.9, 5.5, 5.5]}}, "pairs": [{"distance_Å": 3.13, "binding_energy_eV": {"r²SCAN": 0.016, "PBEsol": 0.008, "RPBE": 0.022}, "of_which_the_corrections_eV": {"for_images": -0.006, "to_the_densest_mesh": 0.023}, "r²SCAN": {"shared_neighbours": 2, "host's_largest_move_Å": 0.24, "Co": {"neighbours_Å": "2 Cu at 2.43, 2 Al at 2.44, 2 Al at 2.45, 2 Al at 2.46, 2 Al at 2.53", "off_its_site_Å": 0.07, "Bader_charge": -3.21, "moment_μB": 0.0}, "O": {"neighbours_Å": "2 Al at 1.90, 2 Al at 1.92", "Bader_charge": -1.82, "moment_μB": 0.0}}}, {"distance_Å": 3.8, "binding_energy_eV": {"r²SCAN": 0.065, "PBEsol": 0.067, "RPBE": 0.062}, "of_which_the_corrections_eV": {"for_images": -0.009, "to_the_densest_mesh": 0.023}, "r²SCAN": {"shared_neighbours": 1, "change_in_relaxation_volume_Å³": -0.3, "host's_largest_move_Å": 0.21, "Co": {"neighbours_Å": "1 Cu at 2.42, 1 Al at 2.44, 1 Cu at 2.44, 2 Al at 2.46, 3 Al at 2.49, 2 Al at 2.50", "off_its_site_Å": 0.03, "Bader_charge": -3.16, "moment_μB": 0.0}, "O": {"neighbours_Å": "3 Al at 1.92, 1 Al at 1.93", "Bader_charge": -1.82, "moment_μB": 0.0}}}, {"distance_Å": 5.67, "binding_energy_eV": {"r²SCAN": -0.002, "PBEsol": 0.003, "RPBE": 0.006}, "of_which_the_corrections_eV": {"for_images": -0.009, "to_the_densest_mesh": 0.018}, "r²SCAN": {"shared_neighbours": 0, "change_in_relaxation_volume_Å³": 0.1, "host's_largest_move_Å": 0.22, "Co": {"neighbours_Å": "1 Cu at 2.43, 1 Cu at 2.44, 1 Al at 2.46, 6 Al at 2.47, 1 Al at 2.48", "off_its_site_Å": 0.01, "Bader_charge": -3.23, "moment_μB": 0.0}, "O": {"neighbours_Å": "4 Al at 1.92", "Bader_charge": -1.83, "moment_μB": 0.0}}}], "greatest_binding_energy_of_these_eV": {"r²SCAN": 0.065, "PBEsol": 0.067, "RPBE": 0.062}, "the_methods'_agreement": {"the_closest_form": "is within 0.02 eV of no binding in r²SCAN and PBEsol; attracts in RPBE", "each_method's_lowest_form": "attracts in r²SCAN, PBEsol and RPBE", "methods_that_prefer_another_form_than_r²SCAN's_by_over_0.02_eV": "none"}, "pairing_constant": {"about": "The number of pairs over the product of the lone guests' numbers, all three counted per host atom, in a dilute solution at equilibrium. It's summed over the listed forms that bind, each by its number of orientations, and has no vibrational or magnetic entropy, so it's good only to an order of magnitude at best. It's less sure where a lone guest rattles on its site, as F does in Cu, whose 24 orientations could as well count as one. The guests may not move fast enough to reach it.", "log10_at_100_°C": {"r²SCAN": 2.3, "PBEsol": 2.4, "RPBE": 2.3}, "log10_at_400_°C": {"r²SCAN": 2.0, "PBEsol": 2.1, "RPBE": 2.1}}, "atoms_near_r²SCAN's_lowest_pair_Å": "Co 0.00 0.00 0.00; O 2.96 0.00 2.39; Al 1.89 1.09 3.54; Al 4.07 -1.10 3.51; Al 4.07 1.09 1.26; Al 1.84 -1.04 1.21; Cu -0.10 0.00 2.42; Cu -0.02 0.00 -2.44; Al 1.96 0.91 -1.17; Al 0.82 2.05 1.11; Al 0.88 -2.00 -1.19; Al -0.96 -1.99 1.15; Al -0.95 1.97 -1.19; Al -2.03 0.93 1.13; Al -2.01 -0.92 -1.17; Cu 2.96 -3.05 2.37; Cu 2.96 3.06 2.38; Cu 6.04 0.00 2.38; Al 0.85 -2.13 3.64; Al 5.10 2.13 3.63; Al 5.10 -2.14 1.15", "doubts": ["Some of these results are doubtful; see the notes after them."], "notes_on_the_results": {"doubts": ["At 3.13 Å, the correction to the densest mesh is over half the size of r²SCAN's binding energy, and a denser one could change it again. The methods share that correction, so their agreement doesn't test it."]}, "run_times": ["a reference's energy against its size, by r²SCAN in VASP, 3 runs (4 to 6 atoms): 88 to 1,612 s each on 32 vCPUs (AMD EPYC).", "a reference's energy against its size, by PBEsol in VASP (6 atoms): 805 s on 32 vCPUs (AMD EPYC).", "a reference's energy against its size, by RPBE in VASP (6 atoms): 822 s on 32 vCPUs (AMD EPYC).", "a relaxation by r²SCAN at the quick settings, in VASP, 14 runs (96 to 97 atoms): 474 to 8,352 s each on 32 vCPUs (AMD EPYC, Intel Xeon).", "the strained host, for its stiffness, by r²SCAN in VASP, 6 runs (6 atoms): 891 to 1,284 s each on 32 vCPUs (AMD EPYC).", "tests of the perfect cell for a distortion and a moment, by r²SCAN in VASP (96 atoms): 3,405 s on 32 vCPUs (Intel Xeon).", "a single point by r²SCAN at the final settings, and on a denser mesh with its density held, in VASP, 12 runs (96 to 97 atoms): 1,790 to 66,127 s each on 32 vCPUs (AMD EPYC, Intel Xeon).", "a search with the learned potential PET-MAD, 9 runs: 43 to 208 s each on 8 vCPUs (AMD EPYC, AMD EPYC 9755, Intel Xeon).", "a single point at the final settings, in VASP, with no result as it passed its time limit: 57,604 s on 32 vCPUs (AMD EPYC).", "a single point by PBEsol at the final settings, in VASP, 6 runs (96 to 97 atoms): 481 to 2,967 s each on 32 vCPUs (AMD EPYC, Intel Xeon).", "a single point by RPBE at the final settings, in VASP, 6 runs (96 to 97 atoms): 646 to 2,773 s each on 32 vCPUs (AMD EPYC, Intel Xeon)."]}